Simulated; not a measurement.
{"formula": "Rb3SrNp2O9", "space_group": "P3m1", "property": "electric field gradients and quadrupole couplings", "method": {"name": "r²SCAN+U (U = 1 eV on Np)", "program": "dft", "known_error": "In our tests on 74 crystals, none a known magnet or with a U, 83 quadrupole couplings lay typically 10% from the measured ones, but small ones can be far off, and in four salts with nearly degenerate d orbitals Fe's Mössbauer splittings were mostly 1.6 to 3 times too large."}, "notes": ["The gradients are for atoms at rest. Vzz is the tensor's principal value of largest size. A coupling is the size of eQVzz/h, for the isotope's tabulated quadrupole moment Q (Stone, IAEA, INDC(NDS)-0833, 2021). A site's number counts its element's sites in the structure's order.", "Spin–orbit coupling is left out, which can move the gradients at and beside Np. In our tests it moved some heavy elements' by next to nothing, and Bi's in Bi₂Se₃ by over half.", "The gradients are those of the magnetic state, whose order, uneven filling of the orbitals or slight distortion can give a site a gradient or an asymmetry that the structure's symmetry forbids. Where it makes a site's atoms differ, the largest is given. An NQR line leaves out the hyperfine field of that order, which would split it.", "The remaining notes are on the crystal's structure and ground state.", "The ground state's moments on neptunium are the spins alone, without the orbital moments that spin–orbit coupling brings. The real moments on neptunium, and their order, may be quite different, or they may vanish.", "With spin–orbit coupling a gap in r²SCAN+U is usually too narrow, so it needn't be nearer the real one than the gap without.", "r²SCAN+U can choose the wrong magnetic order, or give one to a crystal that really has none.", "With a U, an order of the f orbitals can distort a crystal far more than it really does."], "caution": "The crystal's structure or ground state is in some doubt; see the notes after the results.", "values": {"sites": {"Rb1": {"Vzz_1e21_V_per_m2": 0.38, "asymmetry": 0.0, "Vzz_axis": "along c", "isotope": "87Rb", "quadrupole_coupling_size_MHz": 1.21, "highest_NQR_line_MHz": 0.606}, "Rb2": {"Vzz_1e21_V_per_m2": 0.148, "asymmetry": 0.0, "Vzz_axis": "along c", "isotope": "87Rb", "quadrupole_coupling_size_MHz": 0.479, "highest_NQR_line_MHz": 0.24}, "Rb3": {"Vzz_1e21_V_per_m2": -0.63, "asymmetry": 0.0, "Vzz_axis": "along c", "isotope": "87Rb", "quadrupole_coupling_size_MHz": 2.03, "highest_NQR_line_MHz": 1.01}, "Sr": {"Vzz_1e21_V_per_m2": -1.99, "asymmetry": 0.0, "isotope": "87Sr", "quadrupole_coupling_size_MHz": 14.7, "highest_NQR_line_MHz": 2.45}, "Np1": {"Vzz_1e21_V_per_m2": null}, "Np2": {"Vzz_1e21_V_per_m2": null}, "O1": {"Vzz_1e21_V_per_m2": 3.14, "asymmetry": 0.04, "isotope": "17O", "quadrupole_coupling_size_MHz": 1.95, "highest_NQR_line_MHz": 0.583}, "O2": {"Vzz_1e21_V_per_m2": 5.75, "asymmetry": 0.0, "isotope": "17O", "quadrupole_coupling_size_MHz": 3.56, "highest_NQR_line_MHz": 1.07}, "O3": {"Vzz_1e21_V_per_m2": 2.04, "asymmetry": 0.16, "isotope": "17O", "quadrupole_coupling_size_MHz": 1.26, "highest_NQR_line_MHz": 0.376}}}, "structure": {"cell": {"a": 6.197, "c": 7.633}, "sites": [["Rb", "1a", 0, 0, 0], ["Rb", "1b", "1/3", "2/3", 0.3372], ["Rb", "1c", "2/3", "1/3", 0.6547], ["Sr", "1a", 0, 0, 0.4954], ["Np", "1b", "1/3", "2/3", 0.8413], ["Np", "1c", "2/3", "1/3", 0.1568], ["O", "3d", 0.1846, 0.8154, 0.6929], ["O", "3d", 0.4953, 0.5047, 0.9944], ["O", "3d", 0.8169, 0.1831, 0.3043]], "relaxed_in": "r²SCAN+U (U = 1 eV on Np)", "starting_structure": "a calculated one from the Alexandria database"}, "ground_state": {"method": "r²SCAN+U", "program": "dft", "energy_above_hull_meV_per_atom": 60, "magnetic_order": "ferromagnetic", "kind_of_order_is_decided_in_this_method": false}, "notes_on_the_results": {"notes": ["In 10²¹ V/m², Vzz comes out as +12.6 (asymmetry 0.00) at Np1 and +19.7 (asymmetry 0.00) at Np2. That isn't given as a value, since the f shell may be partly filled, and this calculation can't be relied on for which of its orbitals are filled.", "The remaining notes are on the crystal's structure and ground state.", "The crystal's relaxation began in space group P-3m1 with 15 atoms in the primitive cell, and didn't keep that symmetry.", "The magnetic order is undecided, since the lowest states are too close to rank with confidence.", "The electrons with a U may settle in several states, and this is the lowest that a search found in this cell."]}, "run_times": {"this_property": ["r²SCAN+U single point with electric field gradients (15 atoms, 144 k-points, spin-polarised): 2.2 min on 4 vCPUs (Intel Xeon)."]}}